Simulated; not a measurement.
{"fragment": "O3", "formula": "O3", "covered_by": "Cl*, 6 in the cell, or 5.6 a nm²", "face": "Rh(211)", "about": "Part of a network of reactions for the thermal atomic layer deposition of Rh on itself. The slab was cut from the crystal at rev-vdW-DF2's lattice (a = 3.811 Å), and is 8.4 Å thick, with its lowest 50% of atoms held. It has (111) terraces three atoms wide, between (100) steps. In rev-vdW-DF2's tests of this slab with Cl, CO and an adatom, a finer k-mesh than the energies' moved an energy of adsorption by up to 0.02 eV (1.3%), a wider cell (where the site was the same) by 0.006 eV (0.4%), and more held layers by 0.03 eV (1.7%), where the percentages are of those energies' mean size. The clean slab has no moment in rev-vdW-DF2, but r²SCAN+rVV10 has a magnetic state that is 2 meV an atom lower, which isn't used.", "method": "Plane-wave PAW DFT in our DFT code. rev-vdW-DF2 made the structures and vibrations, from starts that learned potentials proposed, and r²SCAN+rVV10, optB88-vdW and RPBE are single points on those structures. optB88-vdW is close kin to rev-vdW-DF2, so their agreement shows little. RPBE has no dispersion, so it binds large fragments too weakly, to the slab and to each other. A star marks what is adsorbed. Energies are electronic, with no zero-point energy unless they say so. PET-MAD ran with D3 dispersion. The slab is Rh72, with its lowest 36 atoms held, in a cell of 1.07 nm² by 25 Å, with a dipole correction. Its k-mesh is 2×2 shifted for structures and 3×3 for energies, which are extrapolated from a Gaussian smearing of 0.2 eV. Each energy had a search for lower electronic states. rev-vdW-DF2's also tested for a magnet, and the other methods have spin only where it found one. In a bond or a structure the slab's atoms are marked (s) and the layer's (l), and z is from the slab's highest atom under the layer alone. Atoms count as bonded within 1.22 times the sum of their covalent radii plus 0.1 Å, and hollows of different stacking aren't told apart. The layer's copies are spectators, and whatever the equation names is added to them. Every structure has that same count, which stay whole on the slab but are arranged anew, and its energy is taken against the layer alone, as its own search arranged it, which needn't be the lowest way. What is added can squeeze the spectators into the rest of a small cell, which can cost more than on a wide face at this coverage. Only a metal atom that is added, bare or in a complex, may bond to spectators, and not if one of its ligands is their like. Any other bond to one counts as another species, and so as another step. Whether such a layer would form, or last at a process's temperature, isn't tested here.", "the_layer_alone_in_rev-vdW-DF2": {"copies_by_their_bonds": {"Cl to 3 Rh": 3, "Cl to 2 Rh": 3}}, "known_errors": ["Against 9 binding energies of H, O and small molecules on Ru, Rh and Ir, derived from measurements, the mean absolute error was 0.33 eV (29% of the mean size) in rev-vdW-DF2, 0.49 (43%) in r²SCAN+rVV10, 0.33 (29%) in optB88-vdW and 0.29 (25%) in RPBE. In rev-vdW-DF2, all of them were too strong. RPBE's error is mostly that of NH₃ and two alkanes, which it binds too weakly or not at all. In rev-vdW-DF2, 7 differences between them of over 0.2 eV (0.61 on average) were 25% off, and 100% had the right sign. So rev-vdW-DF2 missed our pass mark (0.2 eV and 25%, with differences under 50% off and 85% right in sign). Trends between faces are barely tested. No measured case had a halogen, a precursor or a large ligand, or was on Mo or a compound.", "That check is of clean faces. Among spectators only two values were checked, water's binding among O on Ru and CO's barrier to burning among O on Rh (with 0.44 of a layer, against the measured 0.5), and the mean absolute error was 0.18 eV (20% of the mean size) in rev-vdW-DF2, 0.33 (37%) in r²SCAN+rVV10, 0.18 (21%) in optB88-vdW and 0.27 (30%) in RPBE. These are too few for a pass.", "A lower arrangement may exist. A fragment that is no step's reactant has seldom had such a start.", "Of 161 random states and tops on covered faces, a search twice as long from another seed found one lower by over 0.1 eV for 29 (18%), by 1.12 eV at most, and only a higher one for 25. It found one for 1 of the 2 that had none.", "In 14 random cases with no spin in the narrower cells, VASP's r²SCAN+rVV10 gave the saddles' heights over their two ends within 0.008 eV of this program's on average (1.0% of their mean size), and 0.04 eV at worst."], "search": "The learned potential PET-MAD relaxed 56 starts, and then 32 changes to the lowest. The starts brought the free molecule down onto the layer or into a hole in it, or took its poses from the clean face, so a lower form may lie behind a barrier. Some were set aside, as it broke up (31 starts). Another learned potential relaxed the lowest again. DFT relaxed 3 of the proposed structures.", "run_times": ["a search for a fragment's layers with the learned potential PET-MAD (90 atoms): 3,252 s on 16 vCPUs (AMD EPYC).", "anneals by molecular dynamics, and relaxations with a learned potential, and not DFT (78 atoms): 102 s on one shared H100.", "relaxations with a learned potential, and not DFT, 2 runs (78 to 81 atoms): 1 to 3 s each on one shared H100.", "rev-vdW-DF2 relaxation of a slab in our DFT code, 9 runs (78 to 81 atoms): 85 to 763 s each on 16 vCPUs (AMD EPYC, Intel Xeon).", "rev-vdW-DF2 single point on a slab in our DFT code, with a search for lower electronic states, 7 runs (78 to 81 atoms): 26 to 849 s each on 16 vCPUs (AMD EPYC, Intel Xeon).", "a search for a fragment's poses with the learned potential PET-MAD (75 atoms): 1,243 s on 16 vCPUs (Intel Xeon).", "a search for a fragment's poses among spectators with the learned potential PET-MAD (81 atoms): 791 s on 16 vCPUs (AMD EPYC).", "r²SCAN+rVV10 single point on a slab in our DFT code, with a search for lower electronic states, 4 runs (78 to 81 atoms): 156 to 249 s each on 16 vCPUs (AMD EPYC).", "optB88-vdW single point on a slab in our DFT code, with a search for lower electronic states, 4 runs (78 to 81 atoms): 44 to 104 s each on 16 vCPUs (AMD EPYC, Intel Xeon).", "RPBE single point on a slab in our DFT code, with a search for lower electronic states, 4 runs (78 to 81 atoms): 46 to 69 s each on 16 vCPUs (AMD EPYC, Intel Xeon).", "rev-vdW-DF2 relaxation with a molecule's height held in our DFT code, with the learned potential PET-MAD choosing the steps, 2 runs (81 atoms): 98 to 283 s each on 16 vCPUs (AMD EPYC, Intel Xeon)."]}